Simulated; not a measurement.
{"formula": "Ca3Zn3Te2O12", "space_group": "Ia-3d", "property": "vacancy", "of": {"defect": "O vacancy", "charge": 0}, "method": {"name": "r²SCAN supercell, relaxed in a fixed cell", "program": "dft", "known_error": "In 25 pure metals the vacancy's energy was 0.3 eV from the measured one on average and up to 1.1 eV off, and O's in twelve oxides 0.8 eV and up to 1.9; no alloy or metallic compound was checked, and of magnetic compounds only two oxides, whose O vacancies were 0.3 and 0.9 eV too high."}, "notes": ["It is in a supercell of 80 atoms that repeats every 10.9 Å.", "In the compound the chemical potential of O is at most its element's, and wherever it is lower, the vacancy costs less by as much.", "Only the neutral defect was calculated, though in a crystal with a gap a charged one may cost less.", "The values leave out spin–orbit coupling.", "The remaining notes are on the crystal's structure and ground state.", "The gap in r²SCAN is typically 20 to 30% too narrow, by our tests."], "values": {"formation_energy_with_its_atom_put_in_its_element_eV": 3.59, "the_same_with_no_atom_moved_eV": 4.33, "element_as": "O₂ molecules", "change_of_net_moment_muB": 0.0}, "structure": {"cell": {"a": 12.575}, "sites": [["Ca", "24c", 0.125, 0, 0.25], ["Zn", "24d", 0.375, 0, 0.25], ["Te", "16a", 0, 0, 0], ["O", "96h", 0.0268, 0.0499, 0.6429]], "relaxed_in": "r²SCAN", "starting_structure": "a measured one from the Crystallography Open Database"}, "ground_state": {"method": "r²SCAN", "program": "dft", "energy_above_hull_meV_per_atom": 0, "magnetic_order": "none"}, "notes_on_the_results": {"notes": ["Relaxing moves the nearest atoms: 1 Zn by 0.03 Å outwards; 1 Te by 0.18 Å inwards.", "The crystal's gap in r²SCAN is 3.03 eV, and the vacancy leaves 2.0 electrons in it, about 1.0 eV above the valence band.", "A learned potential (PET-OMat) gave DFT its first guess, and found no other low minimum by pushing the atoms around this vacancy."]}, "run_times": {"this_property": ["The learned potential PET-OMat, relaxations of a supercell with a vacancy (79 atoms, 1 defect position): 79 s on 16 vCPUs (AMD EPYC).", "r²SCAN relaxation in a fixed cell, 2 runs (2×2×2 k-mesh): 38 s (80 atoms, 5 steps) and 40 s (79 atoms, 7 steps) on 16 vCPUs (AMD EPYC).", "r²SCAN single point, 5 runs: from 11 s (80 atoms, 3×3×3 k-mesh) to 60 s (79 atoms, 3×3×3 k-mesh) on 16 vCPUs (AMD EPYC), summing to 2.8 min.", "Together these used 86 vCPU-minutes.", "Its runs, timed or not, include those on the perfect crystal, but not any shared ones behind its element's energy."]}}